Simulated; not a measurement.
{"formula": "Zn7Al", "space_group": "P-6m2", "property": "orbital make-up of the electronic states", "method": {"name": "r²SCAN, with Löwdin's projections of the states", "program": "our DFT code", "known_error": "In our tests on 61 crystals, our DFT code and VASP agreed within 0.05 eV on a centre and 1 point on a share nine times in ten, but another choice of orbitals often changes a share by 10 to 60% of itself, and typically moves a centre by 0.1 eV, or by 0.3 for an early metal's d and 0.7 for a metal's p."}, "notes": ["Our DFT code projects the states on free atoms' orbitals, made orthogonal by Löwdin's method, and our own script averages over energy, so counts and shares are approximate.", "A shell's centre is the mean energy of the middle 80% of its filled states, over all its element's atoms, and its marks are the means around their 10% and 90% points. Its count includes its share of the bonds, so a formally empty shell has one too.", "In our tests against measurement (in arXiv:1505.05245 and arXiv:2007.11150), r²SCAN put the d states of Zn and Cd 1.6 to 3.2 eV too high.", "Energies are from the Fermi level, and states are counted down to −17 eV. A shell may have gaps between its marks, so its centre is a mean and needn't be a level. Weight in a distant band can pull a mark far out, and the centre too.", "Densities of states are of both spins, and are converged to about 5%, except beside narrow peaks and in dips. Those at the Fermi level are averaged over about 0.1 eV, so beside a steep edge they take in its tail."], "caution": "Some of these results are doubtful; see the notes after them.", "structure": {"cell": {"a": 5.231, "c": 4.987}, "sites": [["Zn", "1a", 0, 0, 0], ["Zn", "3j", 0.5004, 0.4996, 0], ["Zn", "3k", 0.8333, 0.1667, 0.5], ["Al", "1d", "1/3", "2/3", 0.5]], "relaxed_in": "r²SCAN", "starting_structure": "a calculated one, made by putting other elements into a structure from the Materials Project or the Crystallography Open Database and relaxing it with the learned potential PET-OMat"}, "values": {"filled_shells": {"Zn 3d": {"electrons_per_atom": 10.0, "centre_eV": -8.13, "lower_mark_eV": -8.8, "upper_mark_eV": -7.6}, "Al 3p": {"electrons_per_atom": 3.5, "centre_eV": -4.41, "lower_mark_eV": -8.8, "upper_mark_eV": -1.1}}, "states_at_the_fermi_level_per_eV_per_atom": 0.21, "mean_states_per_eV_per_atom_in_ranges_from_the_fermi_level": {"−1.5 to 0 eV": 0.22, "−0.3 to 0 eV": 0.2, "0 to 0.3 eV": 0.23, "0 to 1.5 eV": 0.31}, "shares_at_the_fermi_level_percent": {"Al 3p": 14, "Zn 3d": 3, "the rest": 83}, "states_at_the_fermi_level_per_eV_per_atom_of_its_element": {"Zn 3d": 0.007, "Al 3p": 0.23}}, "ground_state": {"method": "r²SCAN", "program": "our DFT code", "energy_above_hull_meV_per_atom": 28, "magnetic_order": "none"}, "notes_on_the_results": {"notes": ["Within 1.5 eV of the Fermi level the density of states, per eV and atom and averaged over about 0.1 eV, is highest (0.36) at +1.00 eV. Within 1.5 eV of the Fermi level it is lowest (0.17) at −0.35 eV.", "The rest of the states lies in shells that aren't named, such as most elements' outer s, or in no orbital, as between the atoms. At the Fermi level it is so large that the named shells are a poor description. Most metals' empty p shells aren't projected on, so their neighbours' counts and shares take in part of that weight."]}, "run_times": {"this_property": ["Our DFT code, r²SCAN single point with density of states (8 atoms, 448 k-points, 2,925-point k-mesh for the density of states): 49 s on 4 vCPUs (AMD EPYC)."]}}